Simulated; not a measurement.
{"formula": "NiI2", "space_group": "R-3m", "property": "the electronic and static permittivities, Born charges and optical vibrations at Γ", "method": {"name": "the dielectric response, starting from the crystal as relaxed in r²SCAN0", "program": "our DFT code", "run_in": "r²SCAN+rVV10, with HSE06's ε∞", "as_run": ["A magnet's response isn't set up here in r²SCAN0, so the crystal was relaxed again in r²SCAN+rVV10. Its cell is then 8.2% smaller, and its gap on the k-mesh is 1.15 eV."], "in_general": "Perturbation theory gives the electronic permittivity and, except in most magnets, the Born charges. Where it can't take the ground state's functional, another stands in. Harmonic vibrations give the ions' part. Against measurements, r²SCAN's electronic permittivity was typically 5% off (HSE06's 2%), at worst 31% high or 66% low, and the top frequency 3%. Across 120 crystals, r²SCAN's static permittivity was typically 4% off below 20, and 21% above. Our DFT code gives the electrons' response and force constants. A repeat uses VASP. Our own scripts take slopes where runs give only forces or Berry phases, impose symmetry and sum rules, find the modes, and apply Gonze and Lee's formulas."}, "caution": "Some of these results are doubtful; see the notes after them.", "structure": {"cell": {"a": 3.977, "c": 20.929}, "sites": [["Ni", "3a", 0, 0, 0], ["I", "6c", 0, 0, 0.2591]], "relaxed_in": "r²SCAN0", "starting_structure": "a calculated one from the Materials Project"}, "values": {"electronic_permittivity": "5.64 (relaxed again to a volume 8% smaller than its ground state's; in HSE06, on the structure from r²SCAN+rVV10)", "static_permittivity": "7.0 (relaxed again to a volume 8% smaller than its ground state's)", "refractive_index": "2.375 (relaxed again to a volume 8% smaller than its ground state's; in HSE06, on the structure from r²SCAN+rVV10)", "birefringence": "0.322 (relaxed again to a volume 8% smaller than its ground state's; in HSE06, on the structure from r²SCAN+rVV10)", "lowest_optical_vibration_at_Γ_in_cm⁻¹": "78 (relaxed again to a volume 8% smaller than its ground state's; in r²SCAN+rVV10)", "highest_vibration_at_Γ_without_the_longitudinal_shift_in_cm⁻¹": "178 (relaxed again to a volume 8% smaller than its ground state's; in r²SCAN+rVV10)", "highest_vibration_at_Γ_with_the_longitudinal_shift_in_cm⁻¹": 182}, "notes_on_the_results": {"notes": ["A magnet's response isn't set up here in r²SCAN0, so the crystal was relaxed again in r²SCAN+rVV10. Its cell is then 8.2% smaller, and its gap on the k-mesh is 1.15 eV.", "Our DFT code calculated the vibrations at Γ and the Born charges in r²SCAN+rVV10, from the forces and the Berry phases with atoms moved, for the relaxed crystal, in its magnetic order. Perturbation theory here doesn't take that functional with spin, so the electronic permittivity is HSE06's, on the same structure. The field's k-mesh was a little too coarse. So the response is corrected by half of the change that PBEsol+U shows from that mesh to a converged one, since HSE06's electronic permittivity changed by about that share in our tests. Uncorrected, its mean is 5.59. In our tests HSE06's electronic permittivity was 5% below the measured one in MnO, and 7 to 25% below PBEsol+U's in four oxides.", "Electronic permittivity ε∞, with the ions held: 6.14 in the plane of a and b and 4.64 along c, with a mean of 5.64. Well below the gap and above the vibrations, the mean gives a refractive index of 2.375, and the birefringence is 0.322, with the lower index for a field along c.", "Born charges in e, as means over directions: Ni +1.56 (principal values +0.77, +1.95 and +1.95), I −0.78 (principal values −0.97, −0.97 and −0.39).", "Static permittivity, with the ions free and the cell held: 8.09 in the plane of a and b and 4.86 along c, with a mean of 7.02. Of the 1.38 that the ions add to the mean, 1.30 comes from the vibration at 151 cm⁻¹ (kinetic energy 81% Ni and 19% I). The polar vibrations' mean frequency, weighted by what each adds and taken over inverse squares, is 152 cm⁻¹.", "Optical vibrations at Γ, without the longitudinal shift, in cm⁻¹: 78 (×2), 129, 151* (×2), 178*. Those marked * are infrared-active. The lowest one's kinetic energy is 100% I, and the highest one's 81% Ni and 19% I. With the field that a long polar wave brings, the highest frequency in any direction is 182 cm⁻¹.", "For comparison, the crystal was relaxed again and calculated wholly in PBEsol, with a U of 6.2 eV on Ni, without dispersion forces. Its volume there is 1.2% larger. That gives a mean electronic permittivity of 6.46 and a static one of 7.85, with the lowest vibration at 68 cm⁻¹.", "In r²SCAN+rVV10 the crystal relaxed again to a volume 8% smaller than its ground state's. So a difference from a value for the ground state's structure may be partly the structure's."], "on_the_method": {"caveats": ["In r²SCAN+rVV10 the crystal relaxed again to a volume 8% smaller than its ground state's. So a difference from a value for the ground state's structure may be partly the structure's.", "Our DFT code calculated the vibrations at Γ and the Born charges in r²SCAN+rVV10, from the forces and the Berry phases with atoms moved, for the relaxed crystal, in its magnetic order. Perturbation theory here doesn't take that functional with spin, so the electronic permittivity is HSE06's, on the same structure. The field's k-mesh was a little too coarse. So the response is corrected by half of the change that PBEsol+U shows from that mesh to a converged one, since HSE06's electronic permittivity changed by about that share in our tests. Uncorrected, its mean is 5.59. In our tests HSE06's electronic permittivity was 5% below the measured one in MnO, and 7 to 25% below PBEsol+U's in four oxides."]}}, "run_times": {"this_calculation": ["Our DFT code, r²SCAN+rVV10 single point (6 atoms, 64 k-points, spin-polarised): 16 s on 4 vCPUs (AMD EPYC).", "Our DFT code, r²SCAN+rVV10 relaxation, 2 runs (6 atoms, 64 k-points, spin-polarised): 25 s (2 steps) and 97 s (9 steps) on 4 vCPUs (AMD EPYC).", "Our DFT code, r²SCAN+rVV10 relaxation (6 atoms, 256 k-points, spin-polarised, 4 steps): 20 s on 16 vCPUs (AMD EPYC).", "Our DFT code, r²SCAN+rVV10 single point with band energies (6 atoms, 256 k-points, bands at 49 k-points, spin-polarised): 9 s on 16 vCPUs (AMD EPYC).", "Our DFT code, r²SCAN+rVV10 single point with band energies, 2 runs (6 atoms, 256 k-points, spin-polarised): 26 s (bands at 22 k-points) and 26 s (bands at 15 k-points) on 4 vCPUs (AMD EPYC).", "Our DFT code, r²SCAN+rVV10 finite-difference Γ-point phonons with their ground state (6 atoms, 128 k-points, spin-polarised): 1.9 min on 16 vCPUs (AMD EPYC).", "Our DFT code, r²SCAN+rVV10 single point with Berry-phase polarisation, 4 runs (6 atoms, 10×10×10 k-mesh, spin-polarised): 52 s to 4.2 min each on 16 vCPUs, summing to 9.6 min.", "Our DFT code, HSE06 single point (6 atoms, 64 k-points, spin-polarised): 95 s on 16 vCPUs (AMD EPYC).", "Our DFT code, HSE06 DFPT permittivity and Born charges with their ground state (6 atoms, 64 k-points, spin-polarised): 10 min on 32 vCPUs (Intel Xeon).", "Our DFT code, PBEsol+U single point, 2 runs (6 atoms, spin-polarised): 4 s (64 k-points) and 8 s (256 k-points) on 4 vCPUs (AMD EPYC).", "Our DFT code, PBEsol+U single point with band energies, 8 runs (6 atoms, 256 k-points, spin-polarised): from 9 s (bands at 12 k-points) to 14 s (bands at 53 k-points) on 4 vCPUs (AMD EPYC), summing to 95 s.", "Our DFT code, PBEsol+U DFPT permittivity and Born charges with their ground state (6 atoms, 64 k-points, spin-polarised): 93 s on 4 vCPUs (AMD EPYC).", "Our DFT code, PBEsol+U DFPT permittivity and Born charges with their ground state (6 atoms, 128 k-points, 128-point k-mesh for the field's response in a reduced basis, spin-polarised): 69 s on 16 vCPUs (AMD EPYC).", "Our DFT code, PBEsol+U relaxation, 2 runs (6 atoms, spin-polarised): 23 s (64 k-points, 10 steps) and 27 s (256 k-points, 4 steps) on 4 vCPUs (AMD EPYC).", "Our DFT code, PBEsol+U DFPT Γ-point phonons, permittivity and Born charges with their ground state (6 atoms, 128 k-points, 128-point k-mesh for the field's response in a reduced basis, spin-polarised): 3.6 min on 16 vCPUs (Intel Xeon).", "Together these used 11 vCPU-hours."]}}